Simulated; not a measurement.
{"formula": "Sr2CaSnS4", "space_group": "P2/m", "property": "electric field gradients and quadrupole couplings", "method": {"name": "r²SCAN+rVV10", "program": "dft", "known_error": "In our tests on 74 crystals, 83 quadrupole couplings of various elements lay typically 10% from the measured ones, and within 25% four times in five, though small ones can be far off."}, "notes": ["The gradients are for atoms at rest. Vzz is the tensor's principal value of largest size. A coupling is the size of eQVzz/h, for the isotope's tabulated quadrupole moment Q (Stone, IAEA, INDC(NDS)-0833, 2021). A site's number counts its element's sites in the structure's order.", "Spin–orbit coupling is left out, which can move the gradients at and beside Sn. In our tests it moved some heavy elements' by next to nothing, and Bi's in Bi₂Se₃ by over half.", "The remaining notes are on the crystal's structure and ground state.", "The gap in r²SCAN+rVV10 is typically 20 to 30% too narrow, by our tests."], "structure": {"cell": {"a": 7.19, "b": 4.164, "c": 7.246, "beta": 109.43}, "sites": [["Sr", "1a", 0, 0, 0], ["Sr", "1f", 0, 0.5, 0.5], ["Ca", "1e", 0.5, 0.5, 0], ["Sn", "1g", 0.5, 0, 0.5], ["S", "2m", 0.2605, 0, 0.7578], ["S", "2n", 0.2574, 0.5, 0.2473]], "relaxed_in": "r²SCAN+rVV10", "starting_structure": "a calculated one from the Alexandria database"}, "values": {"sites": {"Sr1": {"Vzz_1e21_V_per_m2": -0.75, "asymmetry": 0.42, "isotope": "87Sr", "quadrupole_coupling_size_MHz": 5.56, "highest_NQR_line_MHz": 0.913}, "Sr2": {"Vzz_1e21_V_per_m2": -0.67, "asymmetry": 0.23, "isotope": "87Sr", "quadrupole_coupling_size_MHz": 4.93, "highest_NQR_line_MHz": 0.819}, "Ca": {"Vzz_1e21_V_per_m2": 0.25, "asymmetry": 0.39, "isotope": "43Ca", "quadrupole_coupling_size_MHz": 0.244, "highest_NQR_line_MHz": 0.052}, "Sn": {"Vzz_1e21_V_per_m2": 0.24, "asymmetry": 0.18}, "S1": {"Vzz_1e21_V_per_m2": 2.53, "asymmetry": 0.03, "Vzz_axis": "along its bonds to Sn and Sr", "isotope": "33S", "quadrupole_coupling_size_MHz": 4.25, "highest_NQR_line_MHz": 2.13}, "S2": {"Vzz_1e21_V_per_m2": -2.52, "asymmetry": 0.2, "Vzz_axis": "along its bonds to Ca and Sr", "isotope": "33S", "quadrupole_coupling_size_MHz": 4.22, "highest_NQR_line_MHz": 2.12}}}, "ground_state": {"method": "r²SCAN+rVV10", "program": "dft", "energy_above_hull_meV_per_atom": 57, "magnetic_order": "none"}, "notes_on_the_results": {"notes": ["By Löwdin's projections, S1's p orbital along the axis of Vzz holds 1.56 electrons, and the two across it 1.65 each on average; S2's p orbital along the axis of Vzz holds 1.66 electrons, and the two across it 1.57 each on average. These counts move charge from anions to cations, so they compare only between sites with like neighbours, and to about 0.03 electron. In our tests an imbalance of under 0.2 electron followed the gradient poorly."]}, "run_times": {"this_property": ["r²SCAN+rVV10 single point with electric field gradients (8 atoms, 200 k-points): 11 s on 4 vCPUs (AMD EPYC).", "r²SCAN+rVV10 single point (8 atoms, 200 k-points): 18 s on 4 vCPUs (AMD EPYC).", "Together these used 1.9 vCPU-minutes."]}}